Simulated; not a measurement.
{"material": "Nb₃Sb on c-BN(001)", "family": "contacts to nitride semiconductors", "design": {"semiconductor": "c-BN", "face": "(001)", "contact": "Nb3Sb"}, "name": "Nb₃Sb on c-BN(001)", "semiconductor": "c-BN", "semiconductor_face": "(001)", "contact": "Nb3Sb", "contact_structure": "relaxed from COD 1538942", "contact_space_group": "Pm-3n", "spin": "none, so any magnetic order is left out", "terminating_element": null, "segregated_element": null, "method": "Periodic cells of alternating semiconductor and contact, each with two interfaces and its own orientation of the contact, which takes the strain. The learned potential PET-MAD chose each cell's endings and arrangement. Our DFT code then relaxed all but the semiconductor's middle in r²SCAN (PAW, 480 eV). A barrier joins r²SCAN's Fermi level to the bulk's HSE06 band edges through the electrostatic potential in that middle, with spin–orbit coupling in the valence edge. It and the interface energy are means of the cell's two interfaces. The interface energy is against the bulk semiconductor and the strained contact, whose strain energy is the learned potential's, at the chemical potentials given, which are in the middle of any range that is left free, and against the pure element for any added atoms. That with no reservoir has each cell at the potentials that favour it least, of those that the two crystals allow. A relaxation has settled once its forces are under 0.12 eV/Å and the next step promises under 0.03 eV, or once they are under 0.35 eV/Å and two steps have gained under 0.03 eV.", "check_against_measurements": {"summary": "This method failed its comparison with measurements on such contacts. Against published electron barriers of 13 contacts on GaN and AlN, it was 1.16 eV off (root mean square), though studies of n-type and p-type layers differ by more than that among themselves. Within one study, the difference between two contacts was 1.00 eV off, which is worse than the 0.42 eV of predicting none. AlGaN₂, BN, most compounds and interface energies are unchecked. That comparison came before the search was made to favour stoichiometric faces, and a rerun of most of its cases was still worse than predicting none. The calculated gaps of GaN and AlN are 3.15 and 5.61 eV, against a measured 3.43 (Liu et al., MRS Proceedings) and 6.02 (Physical Review B 82, 075208, 2010). So these values are this method's, and aren't known to be a real contact's.", "properties": {}}, "notes": ["every interface is clean and at 0 K; the search lets the outer 3 to 4 Å of each crystal mix, which for a reactive metal can take up most or all of the contact, as that may be only 11 Å thick", "the search is short and can miss the lowest arrangement, and the barriers have no image lowering or band bending", "the k-mesh is shifted to leave out the zone's centre, so states at a band's very edge aren't sampled; a negative barrier means that the Fermi level lies in the band, and its size is rough", "VASP supplied the band edges' small steps from the k-mesh to the true extrema, and the spin–orbit shift", "in choosing the cells, any more or less N than a stoichiometric face has was priced at whichever end of the semiconductor's range of chemical potentials favours it least"], "electron_barrier_eV": 3.29, "hole_barrier_eV": 2.49, "hse06_band_gap_eV": 5.78, "interface_energy_J_per_m2": 3.78, "interface_energy_with_no_reservoir_J_per_m2": 4.04, "values_are": "means over the cells", "cells_without_a_result": 0, "barrier_standard_error_eV": 0.19, "barrier_standard_error_is": "from the 0.27 eV by which such a contact's cells usually scatter", "chemical_potentials_against_the_elements_eV": {"B": -1.32, "N": -1.32, "Nb": -0.24, "Sb": -0.73}, "cells": [{"contact_face": "(110)", "contact_strains_percent": [2.6, -3.2], "area_angstrom2": 39.2, "formula": "B57N58Nb20Sb6", "electron_barrier_eV": 3.38, "hole_barrier_eV": 2.4, "interface_energy_J_per_m2": 3.57, "k_mesh": [6, 4, 1], "largest_force_eV_per_angstrom": 0.276, "relaxation_settled": true, "thickest_mixed_layer_angstrom": 0.0, "contact_atoms": 26, "contact_atoms_over_3.6_angstrom_from_the_semiconductors": 14, "structure_from_the_learned_potential": {"lattice_angstrom": [[5.11, 0.0, 0.0], [0.0, 7.665, 0.0], [1.973, 3.089, 29.825]], "species": ["Nb", "Nb", "Sb", "Sb", "Nb", "Nb", "Nb", "Nb", "B", "B", "N", "N", "N", "N", "N", "N", "B", "B", "B", "B", "B", "B", "N", "N", "N", "N", "N", "N", "B", "B", "B", "B", "B", "B", "N", "N", "N", "N", "N", "N", "B", "B", "B", "B", "B", "B", "N", "N", "N", "N", "N", "N", "B", "B", "B", "B", "B", "B", "N", "N", "N", "N", "N", "N", "B", "B", "B", "B", "B", "B", "N", "N", "N", "N", "N", "N", "B", "B", "B", "B", "B", "B", "N", "N", "N", "N", "N", "N", "B", "B", "B", "B", "B", "B", "N", "N", "N", "N", "N", "N", "B", "B", "B", "B", "B", "B", "N", "N", "N", "N", "N", "N", "B", "B", "B", "B", "B", "B", "N", "N", "N", "B", "N", "Nb", "Nb", "Nb", "Nb", "Sb", "Sb", "Nb", "Nb", "Nb", "Nb", "Nb", "Nb", "Sb", "Sb", "Nb", "Nb", "Nb", "Nb"], "cartesian_positions_angstrom": [[1.348, 2.887, -12.128], [3.901, 4.787, -12.126], [3.912, 1.87, -11.328], [1.354, 5.806, -11.325], [1.4, 0.968, -9.918], [3.951, 6.698, -9.917], [2.57, 3.848, -9.521], [0.014, 3.817, -9.52], [3.66, 1.173, -8.876], [1.11, 6.494, -8.877], [1.276, 2.518, -8.203], [3.84, 5.145, -8.202], [1.275, 5.176, -8.182], [3.826, 2.492, -8.18], [1.284, 7.631, -8.006], [3.84, 0.037, -8.005], [2.578, 5.13, -7.252], [0.015, 2.534, -7.251], [5.087, 5.124, -7.238], [2.524, 2.544, -7.239], [2.554, 7.654, -7.152], [0.0, 0.012, -7.15], [-0.004, 3.828, -6.35], [2.554, 3.838, -6.349], [2.548, 1.29, -6.292], [2.561, 6.366, -6.294], [5.108, 6.374, -6.288], [0.008, 1.3, -6.29], [3.833, 3.83, -5.426], [1.276, 3.835, -5.431], [3.83, 1.294, -5.395], [1.28, 6.371, -5.395], [3.835, 6.372, -5.392], [1.28, 1.293, -5.391], [3.832, 2.566, -4.514], [3.833, 0.0, -4.507], [1.28, 7.663, -4.507], [3.834, 5.098, -4.511], [1.277, 5.097, -4.516], [1.278, 2.569, -4.512], [2.558, 0.004, -3.602], [2.556, 2.565, -3.61], [2.555, 5.098, -3.611], [5.111, -0.001, -3.604], [5.11, 2.567, -3.609], [5.112, 5.1, -3.609], [2.555, 1.278, -2.71], [2.555, 3.832, -2.71], [2.555, 6.387, -2.71], [5.11, 1.278, -2.71], [5.11, 3.832, -2.71], [5.11, 6.387, -2.71], [3.832, 6.387, -1.807], [3.832, 1.278, -1.807], [3.832, 3.832, -1.807], [1.278, 6.387, -1.807], [1.278, 1.278, -1.807], [1.278, 3.832, -1.807], [3.832, 7.665, -0.903], [3.832, 2.555, -0.903], [3.832, 5.11, -0.903], [1.278, 7.665, -0.903], [1.278, 2.555, -0.903], [1.278, 5.11, -0.903], [0.0, 5.11, 0.0], [0.0, 0.0, 0.0], [0.0, 2.555, 0.0], [2.555, 5.11, 0.0], [2.555, 0.0, 0.0], [2.555, 2.555, 0.0], [0.0, 6.387, 0.903], [0.0, 1.278, 0.903], [0.0, 3.832, 0.903], [2.555, 6.387, 0.903], [2.555, 1.278, 0.903], [2.555, 3.832, 0.903], [1.278, 3.832, 1.807], [1.278, 6.387, 1.807], [1.278, 1.278, 1.807], [3.832, 3.832, 1.807], [3.832, 6.387, 1.807], [3.832, 1.278, 1.807], [1.278, 5.11, 2.71], [1.278, 7.665, 2.71], [1.278, 2.555, 2.71], [3.832, 5.11, 2.71], [3.832, 7.665, 2.71], [3.832, 2.555, 2.71], [2.557, 2.556, 3.604], [2.547, 5.113, 3.605], [2.556, -0.002, 3.609], [0.0, 2.553, 3.605], [0.01, 5.114, 3.606], [-0.001, -0.008, 3.61], [0.022, 3.844, 4.499], [5.11, 1.265, 4.511], [2.559, 3.843, 4.506], [2.549, 1.274, 4.509], [2.545, 6.384, 4.522], [5.102, 6.376, 4.539], [3.864, 3.855, 5.377], [3.827, 1.284, 5.385], [1.273, 1.282, 5.396], [1.285, 3.84, 5.409], [1.277, 6.372, 5.431], [3.81, 6.368, 5.43], [3.874, 2.59, 6.245], [1.297, 2.526, 6.29], [3.764, 7.662, 6.326], [1.315, 5.126, 6.356], [1.22, 0.014, 6.35], [3.859, 5.094, 6.364], [2.614, 2.718, 7.121], [2.48, 0.036, 7.12], [0.034, 2.592, 7.195], [2.598, 4.766, 7.209], [4.999, 7.659, 7.298], [0.062, 5.147, 7.335], [0.215, 3.835, 8.052], [4.799, 1.341, 8.136], [5.0, 6.449, 8.208], [3.223, 1.499, 8.424], [2.498, 0.15, 8.552], [2.174, 3.534, 9.214], [4.66, 2.955, 9.723], [3.386, 6.145, 9.723], [0.775, 0.082, 9.856], [0.761, 5.139, 11.168], [3.286, 1.096, 11.304], [3.306, 4.116, 12.045], [0.776, 2.103, 12.082], [4.613, 6.91, 13.03], [2.05, 6.909, 13.024], [3.339, 2.2, 13.966], [0.77, 4.017, 13.93], [0.776, 1.182, 14.883], [3.331, 5.003, 14.885], [3.327, 0.163, 15.787], [0.775, 6.022, 15.786], [4.612, 3.096, 16.758], [2.056, 3.091, 16.753]]}, "structure_relaxed_in_r2scan": {"lattice_angstrom": [[5.11, 0.0, 0.0], [0.0, 7.665, 0.0], [2.069, 3.063, 29.784]], "species": ["Nb", "Nb", "Sb", "Sb", "Nb", "Nb", "Nb", "Nb", "B", "B", "N", "N", "N", "N", "N", "N", "B", "B", "B", "B", "B", "B", "N", "N", "N", "N", "N", "N", "B", "B", "B", "B", "B", "B", "N", "N", "N", "N", "N", "N", "B", "B", "B", "B", "B", "B", "N", "N", "N", "N", "N", "N", "B", "B", "B", "B", "B", "B", "N", "N", "N", "N", "N", "N", "B", "B", "B", "B", "B", "B", "N", "N", "N", "N", "N", "N", "B", "B", "B", "B", "B", "B", "N", "N", "N", "N", "N", "N", "B", "B", "B", "B", "B", "B", "N", "N", "N", "N", "N", "N", "B", "B", "B", "B", "B", "B", "N", "N", "N", "N", "N", "N", "B", "B", "B", "B", "B", "B", "N", "N", "N", "B", "N", "Nb", "Nb", "Nb", "Nb", "Sb", "Sb", "Nb", "Nb", "Nb", "Nb", "Nb", "Nb", "Sb", "Sb", "Nb", "Nb", "Nb", "Nb"], "cartesian_positions_angstrom": [[1.253, 2.927, -12.072], [3.812, 4.739, -12.079], [3.811, 1.846, -11.28], [1.257, 5.816, -11.276], [1.268, 0.986, -9.94], [3.816, 6.669, -9.938], [2.549, 3.827, -9.484], [-0.007, 3.831, -9.488], [3.859, 1.212, -8.909], [1.305, 6.455, -8.906], [1.273, 2.517, -8.222], [3.831, 5.146, -8.222], [1.278, 5.168, -8.143], [3.831, 2.497, -8.142], [1.274, 7.629, -8.034], [3.831, 0.036, -8.036], [2.574, 5.127, -7.244], [0.016, 2.541, -7.242], [5.094, 5.124, -7.243], [2.537, 2.537, -7.243], [2.553, 7.668, -7.187], [-0.002, -0.001, -7.185], [-0.0, 3.831, -6.341], [2.556, 3.832, -6.347], [2.546, 1.286, -6.302], [2.566, 6.38, -6.302], [5.099, 6.377, -6.304], [0.007, 1.288, -6.301], [3.831, 3.83, -5.424], [1.28, 3.836, -5.426], [3.831, 1.287, -5.408], [1.277, 6.379, -5.414], [3.834, 6.38, -5.404], [1.277, 1.283, -5.406], [3.833, 2.56, -4.514], [3.832, 0.001, -4.509], [1.278, 7.662, -4.511], [3.833, 5.104, -4.51], [1.277, 5.107, -4.517], [1.277, 2.561, -4.514], [2.555, 0.0, -3.609], [2.554, 2.559, -3.612], [2.554, 5.105, -3.612], [5.11, -0.0, -3.61], [5.111, 2.56, -3.611], [5.112, 5.106, -3.611], [2.555, 1.278, -2.71], [2.555, 3.832, -2.71], [2.555, 6.387, -2.71], [5.11, 1.278, -2.71], [5.11, 3.832, -2.71], [5.11, 6.387, -2.71], [3.832, 6.387, -1.807], [3.832, 1.278, -1.807], [3.832, 3.832, -1.807], [1.278, 6.387, -1.807], [1.278, 1.278, -1.807], [1.278, 3.832, -1.807], [3.832, 7.665, -0.903], [3.832, 2.555, -0.903], [3.832, 5.11, -0.903], [1.278, 7.665, -0.903], [1.278, 2.555, -0.903], [1.278, 5.11, -0.903], [0.0, 5.11, 0.0], [0.0, 0.0, 0.0], [0.0, 2.555, 0.0], [2.555, 5.11, 0.0], [2.555, 0.0, 0.0], [2.555, 2.555, 0.0], [0.0, 6.387, 0.903], [0.0, 1.278, 0.903], [0.0, 3.832, 0.903], [2.555, 6.387, 0.903], [2.555, 1.278, 0.903], [2.555, 3.832, 0.903], [1.278, 3.832, 1.807], [1.278, 6.387, 1.807], [1.278, 1.278, 1.807], [3.832, 3.832, 1.807], [3.832, 6.387, 1.807], [3.832, 1.278, 1.807], [1.278, 5.11, 2.71], [1.278, 7.665, 2.71], [1.278, 2.555, 2.71], [3.832, 5.11, 2.71], [3.832, 7.665, 2.71], [3.832, 2.555, 2.71], [2.554, 2.559, 3.61], [2.55, 5.11, 3.611], [2.556, -0.003, 3.612], [0.002, 2.553, 3.605], [0.005, 5.113, 3.612], [-0.002, -0.002, 3.616], [0.017, 3.841, 4.499], [5.108, 1.271, 4.512], [2.561, 3.843, 4.51], [2.55, 1.273, 4.508], [2.548, 6.384, 4.522], [5.105, 6.381, 4.533], [3.863, 3.852, 5.389], [3.828, 1.284, 5.396], [1.268, 1.276, 5.406], [1.283, 3.842, 5.414], [1.278, 6.37, 5.441], [3.814, 6.361, 5.438], [3.871, 2.592, 6.249], [1.297, 2.531, 6.286], [3.769, 7.653, 6.318], [1.321, 5.126, 6.366], [1.218, 0.01, 6.355], [3.852, 5.087, 6.371], [2.612, 2.646, 7.129], [2.482, 0.059, 7.126], [0.029, 2.589, 7.18], [2.602, 4.8, 7.235], [4.982, 7.647, 7.304], [0.058, 5.139, 7.336], [0.209, 3.827, 8.053], [4.788, 1.341, 8.139], [4.985, 6.442, 8.22], [3.177, 1.466, 8.388], [2.496, 0.11, 8.571], [2.176, 3.52, 9.245], [4.663, 2.924, 9.676], [3.359, 6.14, 9.697], [0.756, 0.092, 9.834], [0.771, 5.119, 11.153], [3.301, 1.067, 11.302], [3.322, 4.052, 12.04], [0.786, 2.09, 12.09], [4.613, 6.881, 13.04], [2.051, 6.886, 13.043], [3.336, 2.162, 13.963], [0.774, 3.988, 13.911], [0.77, 1.163, 14.892], [3.332, 4.965, 14.892], [3.323, 0.149, 15.784], [0.775, 5.983, 15.772], [4.605, 3.058, 16.768], [2.05, 3.064, 16.765]]}}, {"contact_face": "(100)", "contact_strains_percent": [-3.2, -3.2], "area_angstrom2": 26.1, "formula": "B36N36Nb20Sb6", "electron_barrier_eV": 3.2, "hole_barrier_eV": 2.59, "interface_energy_J_per_m2": 3.99, "rough_electron_barriers_at_the_semiconductors_upper_and_lower_faces_from_the_field_in_its_middle_eV": [3.38, 3.01], "k_mesh": [6, 6, 1], "largest_force_eV_per_angstrom": 0.321, "relaxation_settled": true, "thickest_mixed_layer_angstrom": 0.0, "contact_atoms": 26, "contact_atoms_over_3.6_angstrom_from_the_semiconductors": 18, "structure_from_the_learned_potential": {"lattice_angstrom": [[5.11, 0.0, 0.0], [0.0, 5.11, 0.0], [-0.012, -1.419, 34.352]], "species": ["Nb", "Nb", "Sb", "Nb", "Nb", "Nb", "B", "B", "N", "N", "N", "N", "B", "B", "B", "B", "N", "N", "N", "N", "B", "B", "B", "B", "N", "N", "N", "N", "B", "B", "B", "B", "N", "N", "N", "N", "B", "B", "B", "B", "N", "N", "N", "N", "B", "B", "B", "B", "N", "N", "N", "N", "B", "B", "B", "B", "N", "N", "N", "N", "B", "B", "B", "B", "N", "N", "N", "N", "B", "B", "B", "B", "N", "N", "N", "N", "B", "B", "Nb", "Sb", "Nb", "Nb", "Nb", "Nb", "Nb", "Sb", "Nb", "Nb", "Sb", "Nb", "Nb", "Nb", "Nb", "Sb", "Nb", "Nb", "Sb", "Nb"], "cartesian_positions_angstrom": [[1.278, 3.976, -11.223], [3.831, 2.692, -10.123], [1.275, 1.382, -9.922], [3.828, 0.068, -9.364], [1.276, 3.852, -8.394], [3.832, 2.51, -7.464], [2.785, 0.064, -7.172], [4.873, 0.065, -7.173], [2.562, 3.881, -6.366], [5.102, 3.881, -6.368], [5.078, 1.246, -6.287], [2.584, 1.246, -6.286], [1.277, 1.3, -5.462], [1.278, 3.831, -5.453], [3.833, 3.844, -5.391], [3.832, 1.263, -5.35], [1.277, 2.565, -4.536], [1.277, 5.107, -4.526], [3.832, 2.562, -4.493], [3.832, 5.097, -4.484], [2.548, 2.561, -3.607], [2.544, -0.004, -3.602], [5.118, 2.561, -3.607], [5.122, -0.005, -3.602], [2.555, 3.832, -2.71], [2.555, 1.278, -2.71], [5.11, 3.832, -2.71], [5.11, 1.278, -2.71], [3.832, 1.278, -1.807], [3.832, 3.832, -1.807], [1.278, 1.278, -1.807], [1.278, 3.832, -1.807], [3.832, 2.555, -0.903], [3.832, 5.11, -0.903], [1.278, 2.555, -0.903], [1.278, 5.11, -0.903], [0.0, 0.0, 0.0], [0.0, 2.555, 0.0], [2.555, 0.0, 0.0], [2.555, 2.555, 0.0], [0.0, 1.278, 0.903], [0.0, 3.832, 0.903], [2.555, 1.278, 0.903], [2.555, 3.832, 0.903], [1.278, 3.832, 1.807], [1.278, 1.278, 1.807], [3.832, 3.832, 1.807], [3.832, 1.278, 1.807], [1.278, 5.11, 2.71], [1.278, 2.555, 2.71], [3.832, 5.11, 2.71], [3.832, 2.555, 2.71], [2.556, 2.555, 3.608], [2.554, 0.0, 3.605], [0.001, 2.555, 3.608], [0.003, 0.0, 3.606], [5.112, 1.273, 4.512], [0.002, 3.836, 4.512], [2.554, 1.273, 4.512], [2.554, 3.837, 4.511], [3.833, 1.268, 5.403], [3.834, 3.842, 5.403], [1.279, 1.279, 5.408], [1.279, 3.831, 5.408], [3.833, 2.555, 6.275], [1.279, 2.555, 6.314], [1.279, 5.11, 6.322], [3.833, -0.0, 6.33], [2.592, 2.554, 7.193], [5.076, 2.554, 7.19], [2.508, -0.0, 7.244], [0.051, -0.001, 7.242], [2.594, 3.805, 8.124], [2.594, 1.304, 8.123], [5.076, 3.805, 8.12], [5.076, 1.304, 8.12], [3.836, 4.139, 8.853], [3.837, 0.966, 8.852], [1.277, 2.554, 9.387], [3.828, 2.561, 11.05], [-0.001, 0.007, 10.993], [2.545, 0.004, 11.004], [1.272, 2.563, 12.194], [3.823, 3.838, 13.646], [3.824, 1.287, 13.646], [1.268, 0.008, 13.647], [1.269, 2.562, 14.958], [2.532, 0.005, 16.325], [3.824, 2.561, 16.335], [0.004, 0.007, 16.326], [1.269, 2.564, 17.67], [3.822, 3.829, 19.014], [3.822, 1.3, 19.025], [1.267, 0.009, 19.02], [1.267, 2.555, 20.386], [2.522, 0.023, 21.705], [3.822, 2.599, 21.698], [0.012, 0.025, 21.704]]}, "structure_relaxed_in_r2scan": {"lattice_angstrom": [[5.11, 0.0, 0.0], [0.0, 5.11, 0.0], [-0.002, -1.386, 34.329]], "species": ["Nb", "Nb", "Sb", "Nb", "Nb", "Nb", "B", "B", "N", "N", "N", "N", "B", "B", "B", "B", "N", "N", "N", "N", "B", "B", "B", "B", "N", "N", "N", "N", "B", "B", "B", "B", "N", "N", "N", "N", "B", "B", "B", "B", "N", "N", "N", "N", "B", "B", "B", "B", "N", "N", "N", "N", "B", "B", "B", "B", "N", "N", "N", "N", "B", "B", "B", "B", "N", "N", "N", "N", "B", "B", "B", "B", "N", "N", "N", "N", "B", "B", "Nb", "Sb", "Nb", "Nb", "Nb", "Nb", "Nb", "Sb", "Nb", "Nb", "Sb", "Nb", "Nb", "Nb", "Nb", "Sb", "Nb", "Nb", "Sb", "Nb"], "cartesian_positions_angstrom": [[1.273, 3.948, -11.19], [3.828, 2.702, -10.052], [1.273, 1.364, -9.862], [3.828, 0.048, -9.405], [1.272, 3.878, -8.48], [3.827, 2.502, -7.438], [2.717, 0.068, -7.184], [4.938, 0.068, -7.182], [2.563, 3.882, -6.381], [5.091, 3.88, -6.38], [5.084, 1.243, -6.288], [2.571, 1.241, -6.289], [1.272, 1.306, -5.466], [1.272, 3.835, -5.472], [3.827, 3.841, -5.401], [3.827, 1.248, -5.349], [1.274, 2.572, -4.541], [1.272, 5.111, -4.534], [3.832, 2.559, -4.499], [3.831, 5.084, -4.481], [2.548, 2.56, -3.615], [2.538, -0.005, -3.611], [5.113, 2.56, -3.613], [5.12, -0.005, -3.608], [2.555, 3.832, -2.71], [2.555, 1.278, -2.71], [5.11, 3.832, -2.71], [5.11, 1.278, -2.71], [3.832, 1.278, -1.807], [3.832, 3.832, -1.807], [1.278, 1.278, -1.807], [1.278, 3.832, -1.807], [3.832, 2.555, -0.903], [3.832, 5.11, -0.903], [1.278, 2.555, -0.903], [1.278, 5.11, -0.903], [0.0, 0.0, 0.0], [0.0, 2.555, 0.0], [2.555, 0.0, 0.0], [2.555, 2.555, 0.0], [0.0, 1.278, 0.903], [0.0, 3.832, 0.903], [2.555, 1.278, 0.903], [2.555, 3.832, 0.903], [1.278, 3.832, 1.807], [1.278, 1.278, 1.807], [3.832, 3.832, 1.807], [3.832, 1.278, 1.807], [1.278, 5.11, 2.71], [1.278, 2.555, 2.71], [3.832, 5.11, 2.71], [3.832, 2.555, 2.71], [2.554, 2.558, 3.619], [2.553, -0.001, 3.617], [0.001, 2.557, 3.619], [0.002, -0.002, 3.619], [5.111, 1.275, 4.516], [0.009, 3.835, 4.522], [2.556, 1.275, 4.515], [2.546, 3.837, 4.519], [3.832, 1.269, 5.418], [3.831, 3.842, 5.41], [1.279, 1.282, 5.418], [1.279, 3.826, 5.433], [3.832, 2.559, 6.28], [1.279, 2.548, 6.334], [1.28, 5.115, 6.335], [3.834, -0.004, 6.338], [2.597, 2.559, 7.204], [5.069, 2.559, 7.2], [2.511, 0.005, 7.262], [0.047, 0.005, 7.26], [2.601, 3.81, 8.132], [2.602, 1.309, 8.132], [5.064, 3.81, 8.128], [5.062, 1.309, 8.129], [3.834, 4.072, 8.896], [3.834, 1.051, 8.898], [1.273, 2.558, 9.415], [3.828, 2.562, 11.052], [0.015, 0.007, 10.964], [2.525, 0.007, 10.963], [1.273, 2.563, 12.234], [3.827, 3.834, 13.634], [3.827, 1.291, 13.632], [1.272, 0.008, 13.648], [1.271, 2.56, 14.96], [2.531, 0.006, 16.333], [3.826, 2.559, 16.326], [0.011, 0.006, 16.333], [1.271, 2.562, 17.675], [3.826, 3.827, 19.013], [3.826, 1.3, 19.028], [1.271, 0.006, 19.041], [1.271, 2.552, 20.394], [2.526, 0.02, 21.746], [3.826, 2.601, 21.688], [0.016, 0.02, 21.746]]}}], "notes_on_the_results": {"notes": ["the search could add or remove atoms at the chemical potentials given, as if from a reservoir, and the interface energy includes what that gained; had the two crystals been their only source, with pure elements left over, the same cells would give 4.04 J/m², or less if those elements reacted in turn"]}, "run_times": ["structure search with the learned potential PET-MAD, 2 runs (98 to 141 atoms): 628 to 1,021 s each on 16 vCPUs (AMD EPYC).", "r²SCAN relaxation in our DFT code, 2 runs (98 to 141 atoms): 263 to 385 s each on 16 vCPUs (AMD EPYC, Intel Xeon).", "r²SCAN single point in our DFT code (141 atoms): 360 s on 16 vCPUs (Intel Xeon).", "r²SCAN single point in our DFT code (98 atoms): 159 s on 16 vCPUs (Intel Xeon)."]}